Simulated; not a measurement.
{"formula": "CaHfV2O8", "space_group": "I-4m2", "property": "large polarons", "method": {"name": "r²SCAN, by Fröhlich's model and Feynman's solution of it, from the band masses, the Born charges and the vibrations at Γ", "program": "dft", "known_error": "In our tests on six simple semiconductors and halides, the electrons' coupling lay within 20% of the value that follows from measurements in five (listed by Devreese, arXiv:cond-mat/0004497) and was half of it in CuCl (whose measured phonon we took from memory), and holes, edges of d or f bands and compounds of Pb, Bi or Po weren't tested."}, "notes": ["Spin–orbit coupling is left out. Where an edge is made of the levels of Hf, other than s levels, it can change that carrier's mass severalfold, and the other values change with the mass.", "Masses are in electron masses, at the polar phonons' energy from each band edge, and α is the Fröhlich coupling. The model leaves out short-range forces, which can trap a carrier whatever its α.", "The remaining notes are on the crystal's structure and ground state.", "In our tests on thirteen oxides of pentavalent V, the gap in r²SCAN was from 13% narrower than the measured one to 30% wider, and more often wider."], "caution": "Some of these results are doubtful; see the notes after them.", "structure": {"cell": {"a": 6.985, "c": 6.128}, "sites": [["Ca", "2a", 0, 0, 0], ["Hf", "2c", 0, 0.5, 0.25], ["V", "2b", 0, 0, 0.5], ["V", "2d", 0, 0.5, 0.75], ["O", "8i", 0.1978, 0, 0.6646], ["O", "8i", 0.3219, 0, 0.06]], "relaxed_in": "r²SCAN", "starting_structure": "a calculated one from the Alexandria database"}, "values": {"electron_frohlich_coupling": 2.54, "electron_polaron_binding_meV": 167, "electron_polaron_mass_m_e": 1.7, "hole_frohlich_coupling": 6.27, "hole_polaron_binding_meV": null, "hole_polaron_mass_m_e": null, "mean_longitudinal_polar_phonon_meV": 63}, "ground_state": {"method": "r²SCAN", "program": "dft", "energy_above_hull_meV_per_atom": 5, "magnetic_order": "none"}, "notes_on_the_results": {"notes": ["ε∞ is 4.31 and ε₀ is 14.7, and 1/ε∞ − 1/ε₀, as a mean over directions, is 0.163. The longitudinal polar modes that screen most lie between 34 and 120 meV. One mean stands for them only roughly.", "Electrons, at Γ: the conductivity mass is 1.0, and α uses ⟨√m⟩² = 1.0. Summed over the polar modes, α is 2.54, and with a mean phonon of 63 meV the length √(ħ/2mω) is 7.7 Å. The polaron is bound by 167 meV, and its mass is 1.7.", "Holes, at Γ: the conductivity mass is 5.5, and α uses ⟨√m⟩² = 6.3. Summed over the polar modes, α is 6.27, and with a mean phonon of 63 meV the length √(ħ/2mω) is 3.1 Å. The polaron is bound by 448 meV, and its mass is 130. With the band's anisotropy, the coupling is taken to add to the polaron's mass as α = 7.61 would in a round band. By direction and band, the masses run from about 3.5 to 19 or more, so one mass stands for them only roughly. The polaron's binding and mass count as no value, since so strongly coupled a carrier may well trap itself and hop, which a large polaron's model doesn't describe."]}, "run_times": {"this_property": ["r²SCAN DFPT Γ-point phonons, permittivity and Born charges with their ground state (12 atoms, 5×5×5 k-mesh, further k-points of its own for the field's response): 34 s on 16 vCPUs (Intel Xeon).", "r²SCAN single point with band energies (12 atoms, 4×4×4 k-mesh, bands at 49 k-points): 23 s on 4 vCPUs (Intel Xeon).", "Together these used 11 vCPU-minutes."]}}